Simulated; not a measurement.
{"formula": "CuRhO2", "space_group": "P6_3/mmc", "property": "band gap under pressure", "method": {"name": "r²SCAN, from cells of slightly less and more volume with the shape and atoms relaxed, at 0 K", "program": "dft", "known_error": "In our tests of r²SCAN on nine mostly stiff crystals without moments, the gap's dE/d ln V was on average 1.0 eV from the measured one and its dE/dP 7 meV per GPa, though a soft crystal's error per GPa can be many times that."}, "notes": ["The remaining notes are on the crystal's structure and ground state.", "r²SCAN puts Cu's and Ag's filled d levels too high, so such a compound's gap is typically 0.8 to 1.5 eV too narrow, and can close."], "caution": "Some of these results are doubtful; see the notes after them.", "structure": {"cell": {"a": 3.085, "c": 11.351}, "sites": [["Cu", "2c", "1/3", "2/3", 0.25], ["Rh", "2a", 0, 0, 0], ["O", "4f", "1/3", "2/3", 0.0892]], "relaxed_in": "r²SCAN", "starting_structure": "a calculated one from the Open Quantum Materials Database"}, "values": {"gap_slope_with_pressure_meV_per_GPa": 5.5, "gap_slope_with_log_volume_eV": -0.95, "least_direct_gap_slope_with_log_volume_eV": -0.22, "hydrostatic_bulk_modulus_GPa": 173}, "ground_state": {"method": "r²SCAN", "program": "dft", "energy_above_hull_meV_per_atom": 0, "band_gap_eV": 1.0, "magnetic_order": "none"}, "notes_on_the_results": {"notes": ["With 2% less and more volume (steps of 0.02 in ln V), and the shape and atoms relaxed, the pressure changes by +3.59 and −3.33 GPa, which is a bulk modulus of 173 GPa. Each 1% of volume changes a by 0.47% and c by 0.06%.", "The r²SCAN gap changes by +18 meV when squeezed and by −20 meV when stretched, so dE/d ln V is −0.95 eV and dE/dP is 5.5 meV per GPa.", "The least direct gap changes by +4 meV when squeezed and by −5 meV when stretched, so its dE/d ln V is −0.22 eV and its dE/dP is 1.3 meV per GPa.", "A slope of under 1 eV in the volume is within the method's error, so even its sign is unsure."]}, "run_times": {"this_property": ["r²SCAN relaxation in a fixed cell, 5 runs (8 atoms, 576 k-points): from 15 s (1 step) to 30 s (3 steps) on 4 vCPUs (Intel Xeon), summing to 1.8 min.", "r²SCAN single point with band energies, 3 runs (8 atoms): from 12 s (128 k-points, bands at 50 k-points) to 14 s (300 k-points, bands at 48 k-points) on 4 vCPUs (Intel Xeon), summing to 38 s.", "Together these used 9.7 vCPU-minutes."]}}